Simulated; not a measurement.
{"material": "amorphous Sb₃₈As₁₅Se₄₇", "family": "selector and phase-change alloys", "design": {"base": "Se", "second": "As", "second_percent": 15, "third": "Sb", "third_percent": 38, "fourth": null, "fourth_percent": 0}, "nominal_atomic_percent": {"As": 15.0, "Sb": 38.0, "Se": 47.0}, "method": "One cell of this glass, which learned potentials quenched from the melt and DFT then relaxed. One cell's values scatter about the glass's. The melts were cooled under a load, which was chosen to bring six trial glasses near their measured densities. So fast a quench leaves more disorder than a real glass has, and the composition may really crystallise or unmix. VASP then calculated the cells in r²SCAN+rVV10 at one k-point, without spin. A cell counts as relaxed if no force is over 0.15 eV/Å. A learned potential proposes how the ions follow a strain or a field, and directions in which it slides are pinned. That can leave one cell's modulus a fifth too high. The moduli are Voigt's averages, an upper bound. Neighbours are counted within 0.4 Å of the sum of their covalent radii but not across four-membered rings, and their means are over the atoms. The mean bond length averages each kind of bond's median. The formation energy is from the elements' crystals and molecules, whose runs had their own cutoff and k-meshes, with no correction. The electrons' responses are plain r²SCAN's. The spectrum is of independent electrons on a finer mesh, with the empty bands raised by HSE06's shift. Tauc's line is fitted where α is 100,000 to 400,000 per cm. The index is at 1550 nm, from that spectrum alone. The index leaves out the defects' absorption, below the Tauc gap or under 0.25 eV in r²SCAN. A nearly gapless cell's index can be a fifth from the others'.", "check_against_measurements": {"summary": "Against measurements on chalcogenide films and glasses, this method's mean error, and its root-mean-square error in a change, were: density 3% low and 4% (32 cases, and 1 with no value); Young's modulus 14% low and 20% (32 cases); index 7% high and 11% (18 cases); dielectric constant κ 4% high and 24% (8 cases, and 2 with no value); Tauc gap 22% low and 29% (27 cases). Over amorphous materials of all sorts, they were 1% high and 2% for 50 bond lengths, and 1% high and 13% for 53 coordination numbers. Between like materials the Tauc gap did no better than predicting no change. There were too few cases to judge dielectric constant κ. No formation energy or thermal conductivity was compared.", "properties": {"density": {"bar": "met", "least_change_taken_as_resolved": "10%"}, "Young's modulus": {"bar": "missed, with an error in a change of 20%, against a bar of 13% and 44% for predicting no change", "least_change_taken_as_resolved": "22%"}, "refractive index": {"bar": "missed, with an error in a change of 11%, against a bar of 3.5% and 22% for predicting no change", "least_change_taken_as_resolved": "13%"}, "mean bond length": {"bar": "missed, with an error in a change of 2.7% among films, against a bar of 2% and 22% for predicting no change", "least_change_taken_as_resolved": "4%"}, "mean coordination number": {"bar": "missed, with an error in a change of 13% (15% among films), against a bar of 10% and 69% for predicting no change", "least_change_taken_as_resolved": "17%"}}, "failed": {"Tauc gap, between like materials": "an error in a change of 29%, against a bar of 9% and 24% for predicting no change"}}, "atoms_in_the_cell": {"As": 15, "Sb": 39, "Se": 48}, "density_g_per_cm3": 5.304, "youngs_modulus_gpa": 22.533, "mean_coordination": 2.686, "mean_bond_length_angstrom": 2.646, "formation_energy_ev_per_atom": -0.107, "static_dielectric_constant": 29.87, "refractive_index": 3.791, "tauc_gap_ev": 0.95, "bulk_modulus_gpa": 18.056, "shear_modulus_gpa": 8.72, "electronic_dielectric_constant": 13.313, "hse06_gap_between_levels_at_gamma_ev": 0.658, "failures": [], "structure_from_the_learned_potential": {"cubic_cell_side_angstrom": 14.359, "positions_angstrom": {"As": [[9.669, 2.946, 1.465], [10.636, 1.4, 10.306], [8.506, 5.046, 0.976], [3.255, 2.104, 1.679], [1.57, 5.884, 1.773], [0.173, 3.368, 13.15], [3.573, 0.778, 8.595], [14.077, 7.025, 7.225], [4.888, 2.581, 9.671], [6.069, 13.803, 11.456], [10.163, 2.911, 8.369], [2.095, 3.833, 0.414], [3.169, 7.078, 0.296], [11.685, 6.731, 7.428], [4.031, 4.909, 13.771]], "Sb": [[12.898, 9.636, 13.22], [7.942, 2.089, 3.334], [0.249, 12.709, 5.161], [8.619, 12.137, 7.394], [0.111, 6.985, 4.606], [5.61, 3.333, 1.188], [2.16, 9.436, 11.125], [3.369, 10.112, 5.422], [6.407, 12.217, 14.27], [12.21, 5.046, 1.77], [1.102, 12.497, 13.324], [6.28, 10.94, 2.617], [12.367, 12.832, 9.189], [2.664, 6.435, 7.806], [7.181, 8.527, 5.461], [5.584, 7.63, 12.486], [11.572, 9.577, 5.172], [9.898, 9.206, 1.348], [0.071, 9.7, 7.699], [4.895, 7.563, 2.284], [2.834, 3.138, 4.261], [5.006, 12.958, 9.153], [12.289, 12.379, 1.823], [9.347, 12.074, 13.205], [8.786, 1.378, 13.769], [1.962, 0.593, 10.736], [4.019, 13.776, 3.781], [6.799, 9.129, 9.125], [8.571, 6.082, 3.483], [0.47, 0.969, 2.107], [5.194, 3.791, 7.286], [11.91, 1.0, 4.967], [7.253, 1.491, 10.229], [3.349, 5.245, 11.041], [11.304, 7.945, 9.787], [12.478, 4.22, 8.029], [4.141, 0.793, 12.697], [9.728, 5.002, 11.7], [11.726, 3.881, 5.218]], "Se": [[5.481, 5.121, 3.1], [12.226, 1.115, 2.356], [2.667, 6.883, 5.157], [12.138, 5.861, 11.122], [7.208, 2.996, 12.509], [8.5, 7.879, 7.579], [8.556, 4.018, 5.058], [10.431, 6.247, 0.115], [0.657, 12.689, 2.062], [0.618, 10.098, 4.907], [11.178, 6.673, 3.558], [14.151, 4.388, 4.136], [9.094, 9.99, 4.336], [6.836, 14.103, 7.667], [9.41, 0.338, 4.573], [11.051, 2.813, 12.292], [6.77, 0.257, 0.861], [1.6, 12.277, 10.757], [1.081, 1.237, 4.756], [4.71, 9.955, 11.842], [3.066, 12.696, 6.015], [10.52, 13.975, 7.782], [3.676, 13.033, 14.175], [1.237, 9.905, 13.807], [1.432, 3.468, 11.017], [11.433, 10.281, 7.609], [12.96, 0.968, 9.886], [13.98, 6.594, 0.607], [1.492, 6.893, 11.612], [6.703, 8.231, 0.477], [12.564, 12.203, 13.085], [14.305, 1.074, 13.5], [5.999, 10.526, 6.576], [9.372, 11.897, 1.472], [13.469, 9.381, 10.388], [8.335, 11.191, 9.816], [12.515, 9.68, 1.719], [8.768, 4.583, 9.275], [4.862, 1.636, 4.925], [3.678, 10.709, 2.701], [9.829, 9.532, 13.042], [6.471, 13.056, 4.081], [11.88, 12.14, 4.534], [7.725, 7.551, 11.107], [5.283, 6.377, 7.827], [2.591, 3.724, 7.288], [2.736, 9.346, 8.272], [0.208, 12.946, 7.789]]}}, "structure_relaxed_by_dft": {"cubic_cell_side_angstrom": 14.463, "positions_angstrom": {"As": [[9.758, 2.894, 1.412], [10.804, 1.397, 10.428], [8.532, 5.0, 0.977], [3.223, 2.176, 1.677], [1.483, 5.944, 1.741], [14.451, 3.371, 13.216], [3.627, 0.906, 8.758], [14.169, 6.966, 7.175], [4.919, 2.77, 9.773], [6.237, 14.076, 11.528], [10.393, 2.887, 8.449], [1.962, 3.838, 0.433], [3.146, 7.071, 0.256], [11.812, 6.513, 7.51], [3.921, 4.861, 13.813]], "Sb": [[12.698, 9.916, 13.414], [8.048, 2.061, 3.332], [0.417, 12.725, 5.265], [8.697, 12.329, 7.45], [0.091, 7.023, 4.568], [5.546, 3.474, 1.103], [2.081, 9.369, 11.372], [3.38, 10.084, 5.289], [6.336, 12.209, 14.094], [12.187, 5.157, 1.836], [1.447, 12.602, 13.431], [6.369, 11.018, 2.4], [12.433, 12.825, 9.254], [2.608, 6.527, 7.833], [7.218, 8.67, 5.516], [5.726, 7.383, 12.483], [11.595, 9.7, 5.398], [9.881, 9.389, 1.61], [14.442, 9.668, 7.657], [4.951, 7.556, 2.216], [2.821, 3.109, 4.318], [5.185, 13.214, 9.212], [12.428, 12.49, 1.844], [9.232, 12.199, 13.524], [8.807, 1.387, 13.787], [2.096, 0.36, 10.891], [4.048, 13.836, 3.796], [6.838, 9.285, 9.169], [8.524, 6.086, 3.482], [0.445, 1.039, 2.066], [5.187, 3.908, 7.347], [12.01, 1.006, 5.015], [7.334, 1.711, 10.248], [3.022, 5.264, 11.013], [11.389, 7.974, 9.784], [12.792, 4.104, 8.225], [4.26, 0.974, 12.78], [9.842, 5.092, 11.763], [11.915, 3.945, 5.408]], "Se": [[5.531, 5.124, 3.141], [12.277, 1.087, 2.39], [2.634, 6.932, 5.152], [12.251, 6.087, 11.343], [7.296, 3.137, 12.596], [8.499, 7.918, 7.626], [8.587, 4.027, 5.021], [10.416, 6.234, 0.101], [0.778, 12.907, 2.007], [0.811, 10.192, 4.627], [11.102, 6.845, 3.559], [14.188, 4.423, 4.086], [9.188, 10.134, 4.4], [6.982, 14.419, 7.718], [9.489, 0.377, 4.661], [11.24, 2.916, 12.325], [6.893, 0.117, 0.728], [2.766, 12.241, 11.101], [1.084, 1.212, 4.746], [4.711, 9.678, 11.912], [3.156, 12.673, 6.029], [10.654, 14.106, 7.889], [3.585, 13.651, 0.116], [1.336, 9.996, 13.87], [1.304, 3.318, 11.065], [11.142, 10.402, 7.777], [13.106, 0.846, 10.029], [13.968, 6.634, 0.587], [1.391, 6.892, 12.141], [6.769, 8.047, 0.398], [12.583, 12.422, 13.37], [14.168, 1.126, 13.665], [6.121, 10.659, 6.701], [9.532, 12.078, 1.664], [13.612, 9.342, 10.21], [8.273, 11.412, 9.874], [12.54, 9.716, 1.725], [9.024, 4.651, 9.264], [4.836, 1.58, 5.018], [3.789, 10.696, 2.545], [9.887, 9.676, 13.253], [6.487, 13.068, 4.008], [12.123, 12.174, 4.639], [7.866, 7.589, 11.137], [5.235, 6.513, 7.813], [2.576, 3.793, 7.313], [2.57, 9.417, 8.109], [0.256, 12.783, 7.941]]}}, "run_times": ["melt and quench on a learned NEP in LAMMPS, and an anneal on PET-MAD-S 1.6, 6 runs (98 to 102 atoms): 772 to 1,103 s each on 4 vCPUs (AMD EPYC, Intel Xeon).", "r²SCAN+rVV10 relaxation in VASP, 6 runs (98 to 102 atoms): 483 to 1,266 s each on 16 vCPUs (AMD EPYC, Intel Xeon).", "r²SCAN response to a field in VASP, 4 runs (98 to 102 atoms): 2,138 to 6,138 s each on 16 vCPUs (AMD EPYC).", "r²SCAN+rVV10 force constants in VASP, 4 runs (98 to 102 atoms): 521 to 818 s each on 16 vCPUs (AMD EPYC).", "r²SCAN+rVV10 elastic constants in VASP, 6 runs (98 to 102 atoms): 775 to 1,458 s each on 16 vCPUs (AMD EPYC).", "HSE06 levels in VASP, 4 runs (98 to 102 atoms): 206 to 224 s each on 16 vCPUs (AMD EPYC).", "r²SCAN optical spectrum in VASP, 4 runs (98 to 102 atoms): 557 to 622 s each on 16 vCPUs (AMD EPYC)."]}